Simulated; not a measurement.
{"conductor": "Au (fcc)", "boundary": "Σ3 (441)/(225)[1-10] asymmetric tilt boundary", "disorientation_deg": 60.0, "series": ["The resistance of grain boundaries in Au (fcc): the misorientation of the (111) twin, on other planes through [1-10]", "The resistance of the Σ3 (441)/(225)[1-10] asymmetric tilt boundary in cubic conductors"], "method": "Landauer transmission at zero bias between two semi-infinite perfect crystals, from plane-wave PAW DFT in our DFT code, in r²SCAN, PBEsol, LAK (the meta-GGA of Lebeda, Aschebrock and Kümmel) and PBEsol+SOC (with spin–orbit coupling), all on one structure. The junction's potential comes from a slab of 157 atoms, with about 15 Å or more of each crystal, k-points that span 38 Å or more, a Gaussian smearing of 0.1 eV and no search for lower electronic states. Each crystal's potential comes from a bulk run of its own. The plane waves fade out smoothly around 420 eV in r²SCAN, 330 eV in PBEsol, 570 eV in LAK and 330 eV in PBEsol+SOC. The conductance per area, G, is averaged over the electrons' energies at 300 K, with the atoms at rest, and is summed over 528 inequivalent k-points in r²SCAN, which the program refined. With G₁ and G₂ the perfect crystals' ballistic conductances, the specific resistance is 1/G − (1/G₁ + 1/G₂)/2, a formula that takes the arriving electrons' directions to be randomised. 1 fΩ m² is 10⁻¹⁵ Ω m². In r²SCAN, PBEsol, LAK and PBEsol+SOC we left out the program's second self-consistent run, at 300 K and on refined k-points.", "structure_found_by": "The clean boundary is flat, ordered and at 0 K. 1,385 trials on interatomic potentials, ranked by the learned potential PET-MAD, proposed its forms. r²SCAN relaxed the best in a periodic bicrystal, whose boundaries are about 14 Å apart, and this is the lowest that ended soundly, or the simplest that ties with it. It was then set between two perfect crystals at r²SCAN's lattice, which were held at the offset of that bicrystal's grains, and r²SCAN relaxed the 26 Å between them again, in a slab with about 7 Å or more of each.", "tests": "On 15 ordered grain boundaries in 11 conductors, 25 Å of each crystal in the slab changed the resistance by at most 0.5%. Relaxing a region about 10 Å thicker around each of those boundaries changed its resistance by at most 2%. As a second code, SIESTA with TBtrans repeated 200 of our smaller ordered boundaries in PBEsol, on the same structures and by the same formula. Of those, 95 had a guest, and 183 were drawn at random. It gave no result on 2 more. Our DFT code's whole resistance differed from SIESTA's by a median 1.3%, and by at most 20%.", "lab_check": "This method missed its lab check. As a share of what measured polycrystals show for each boundary crossed, which is itself uncertain by up to twofold, the median resistance of clean coincidence boundaries was about 90% in Al, 20% in Cu and 20% in Ni. Against less certain measurements it was about 50% in Au and 80% in Mo. Aluminium's coherent twin resisted 9 times as much as in its one measurement, in each of two programs. Earlier studies by this method missed too, as real boundaries in bulk metals resisted more than the calculated ones.", "results": {"r²SCAN": {"specific_resistance_fOhm_m2": 0.113, "conductance_per_fOhm_m2": 0.8034, "perfect_crystal's_ballistic_conductance_per_fOhm_m2": {"lower grain": 0.895, "upper grain": 0.873}, "percent_of_channels_reflected": {"lower grain": 10.2, "upper grain": 8.0}, "percent_that_must_reflect_for_want_of_a_channel_at_the_same_wavevector_of_this_cell": {"lower grain": 4.0, "upper grain": 2.0}, "program's_estimate_of_the_k_sum's_error_in_the_conductance_percent": 0.4}, "PBEsol": {"specific_resistance_fOhm_m2": 0.12, "conductance_per_fOhm_m2": 0.7976, "perfect_crystal's_ballistic_conductance_per_fOhm_m2": {"lower grain": 0.892, "upper grain": 0.873}, "percent_of_channels_reflected": {"lower grain": 10.6, "upper grain": 8.61}, "percent_that_must_reflect_for_want_of_a_channel_at_the_same_wavevector_of_this_cell": {"lower grain": 4.0, "upper grain": 2.0}, "program's_estimate_of_the_k_sum's_error_in_the_conductance_percent": 0.4}, "LAK": {"specific_resistance_fOhm_m2": 0.107, "conductance_per_fOhm_m2": 0.8088, "perfect_crystal's_ballistic_conductance_per_fOhm_m2": {"lower grain": 0.897, "upper grain": 0.873}, "percent_of_channels_reflected": {"lower grain": 9.87, "upper grain": 7.39}, "percent_that_must_reflect_for_want_of_a_channel_at_the_same_wavevector_of_this_cell": {"lower grain": 4.0, "upper grain": 2.0}, "program's_estimate_of_the_k_sum's_error_in_the_conductance_percent": 0.3}, "PBEsol+SOC": {"specific_resistance_fOhm_m2": 0.133, "conductance_per_fOhm_m2": 0.7888, "perfect_crystal's_ballistic_conductance_per_fOhm_m2": {"lower grain": 0.89, "upper grain": 0.873}, "percent_of_channels_reflected": {"lower grain": 11.3, "upper grain": 9.63}, "percent_that_must_reflect_for_want_of_a_channel_at_the_same_wavevector_of_this_cell": {"lower grain": 4.0, "upper grain": 2.0}, "program's_estimate_of_the_k_sum's_error_in_the_conductance_percent": 0.4}}, "range_across_methods_as_percent_of_their_mean": 22.2, "resistivity_that_one_such_boundary_across_a_line_every_10_nm_would_add_uOhm_cm": {"r²SCAN": 1.13, "PBEsol": 1.2, "LAK": 1.07, "PBEsol+SOC": 1.33}, "copper_calculated_likewise": {"boundary": "Σ5 (210)[001] symmetric tilt boundary", "specific_resistance_fOhm_m2": {"r²SCAN": 0.142, "PBEsol": 0.14, "LAK": 0.146}, "this_boundary's_over_that": {"r²SCAN": 0.8, "PBEsol": 0.86, "LAK": 0.73}}, "the_boundary": {"about": "In r²SCAN, for the clean boundary in the periodic bicrystal. A bond joins atoms within 3.52 Å. An atom is disturbed if its neighbours lie, as a root mean square, over a tenth of the shortest bond from their places in either grain. So small an energy is sensitive to the k-points. ", "lattice_constants_A": [4.124, 4.124, 4.124], "energy_J_m2": 0.153, "excess_volume_A3_per_A2": 0.15, "repeat's_area_A2": 48.9, "the_boundary's_plane_is": "no mirror or glide plane", "disturbed_atoms_per_nm2": 22.5, "net_bonds_missing_per_nm2": 8.2, "shortest_distances_A": {"bicrystal": {"Au–Au": 2.79}, "bulk": {"Au–Au": 2.92}}}, "its_electrons": {"method": "r²SCAN", "percent_reflected_at_0.15_eV_below_the_Fermi_level_at_it_and_0.15_eV_above": [8.6, 9.1, 9.6], "least_and_most_Bader_charge_e": {"between_the_crystals": {"Au": [-0.02, 0.01]}, "in_the_lower_crystal": {"Au": 0.0}}}, "structure": {"repeat_in_the_plane_A": [[2.9164, 0.0, 0.0], [0.0, 16.7537, 0.0]], "lower_crystal": {"fills_the_heights_below_A": 1.212, "vectors_A": [[-2.9164, 0.0, 0.0], [0.0, -16.7537, 0.0], [1.4582, 6.3461, 0.359]], "atoms_A": [["Au", 0.0, 8.377, 7.494]]}, "atoms_between_A": [["Au", 1.458, 1.021, 1.388], ["Au", 0.0, 7.361, 1.748], ["Au", 1.458, 13.705, 2.102], ["Au", 0.0, 3.307, 2.467], ["Au", 1.458, 9.639, 2.828], ["Au", 0.0, 15.999, 3.178], ["Au", 1.458, 5.587, 3.547], ["Au", 0.0, 11.914, 3.901], ["Au", 1.458, 1.539, 4.257], ["Au", 0.0, 7.857, 4.625], ["Au", 1.458, 14.205, 4.956], ["Au", 0.0, 3.827, 5.346], ["Au", 1.458, 10.118, 5.707], ["Au", 0.0, 16.51, 6.031], ["Au", 1.458, 6.099, 6.44], ["Au", 0.0, 12.399, 6.752], ["Au", 1.458, 2.06, 7.123], ["Au", 0.0, 8.338, 7.533], ["Au", 1.458, 14.702, 7.794], ["Au", 0.0, 4.363, 8.235], ["Au", 1.458, 10.576, 8.574], ["Au", 0.0, 0.245, 8.873], ["Au", 1.458, 6.638, 9.39], ["Au", 0.0, 12.885, 9.574], ["Au", 1.458, 2.548, 9.966], ["Au", 0.0, 8.827, 10.532], ["Au", 1.458, 15.163, 10.635], ["Au", 0.0, 4.883, 11.098], ["Au", 1.458, 11.092, 11.402], ["Au", 0.0, 0.693, 11.708], ["Au", 0.0, 13.331, 12.444], ["Au", 1.458, 7.33, 12.473], ["Au", 1.458, 2.988, 12.777], ["Au", 1.458, 15.586, 13.491], ["Au", 0.0, 10.52, 13.747], ["Au", 0.0, 5.294, 13.879], ["Au", 0.0, 1.09, 14.549], ["Au", 1.458, 12.88, 14.877], ["Au", 0.0, 7.956, 14.945], ["Au", 1.458, 3.346, 15.6], ["Au", 0.0, 15.176, 15.959], ["Au", 1.458, 10.255, 16.181], ["Au", 0.0, 5.57, 16.658], ["Au", 1.458, 0.706, 17.03], ["Au", 0.0, 12.569, 17.337], ["Au", 1.458, 7.808, 17.602], ["Au", 0.0, 2.985, 18.101], ["Au", 1.458, 14.873, 18.439], ["Au", 0.0, 10.052, 18.724], ["Au", 1.458, 5.271, 19.164], ["Au", 0.0, 0.413, 19.521], ["Au", 1.458, 12.329, 19.84], ["Au", 0.0, 7.548, 20.171], ["Au", 1.458, 2.705, 20.593], ["Au", 0.0, 14.618, 20.939], ["Au", 1.458, 9.808, 21.263], ["Au", 0.0, 4.998, 21.661], ["Au", 1.458, 0.155, 22.025], ["Au", 0.0, 12.083, 22.358], ["Au", 1.458, 7.28, 22.705], ["Au", 0.0, 2.447, 23.094], ["Au", 1.458, 14.368, 23.447], ["Au", 0.0, 9.551, 23.792], ["Au", 1.458, 4.736, 24.166], ["Au", 0.0, 16.654, 24.531], ["Au", 1.458, 11.828, 24.872], ["Au", 0.0, 7.018, 25.228], ["Au", 1.458, 2.19, 25.598], ["Au", 0.0, 14.111, 25.957], ["Au", 1.458, 9.292, 26.313], ["Au", 0.0, 4.474, 26.677], ["Au", 1.458, 16.398, 27.038], ["Au", 0.0, 11.574, 27.388]], "upper_crystal": {"fills_the_heights_above_A": 27.569, "vectors_A": [[2.9164, 0.0, 0.0], [0.0, 16.7537, 0.0], [-1.4582, -4.823, 0.359]], "atoms_A": [["Au", 1.458, 9.8, 21.287]]}}, "run_times": ["r²SCAN relaxation between two leads, in our DFT code (112 atoms): 386 s on 32 vCPUs (Intel Xeon).", "r²SCAN transmission in our DFT code (157 atoms): 151 s on one H100.", "PBEsol transmission in our DFT code (157 atoms): 136 s on one H100.", "LAK transmission in our DFT code (157 atoms): 211 s on one H100.", "PBEsol+SOC transmission in our DFT code (157 atoms): 624 s on one H100."]}